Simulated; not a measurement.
{"material": "amorphous Si₄₁H₃₈N₂₁ at 2.170 g/cm³", "nominal_atomic_percent": {"H": 38.0, "N": 21.0, "Si": 41.0}, "how_its_cells_were_made": "Learned potentials (NEPs) cooled 6 melts of about 137 atoms (starting temperature 2900 to 3500 K) at 6.3 to 7.7 K/ps, at the stated density. Of several coolings of each, the amorphous one of lowest energy was annealed by the learned potential PET-MAD. The amorphous ones were 4 from NEP89 and 2 from the NEP fitted to PBEsol. VASP, in r²SCAN+rVV10 without spin, then relaxed each glass's atoms at 0 K. Springs hindered gas molecules from forming while it was hot. The density is an input. So fast a quench leaves far more dangling bonds than a real film has, and the composition may really crystallise or unmix.", "cells": 6, "density": {"method": "It's an input.", "g_per_cm3": 2.17}, "pressure": {"method": "The static pressure at that density, in r²SCAN+rVV10 by our DFT code.", "known_error": "It was within 1.5 GPa of VASP's in 19 films. It depends on the quench, and isn't a prediction of a deposited film's stress.", "gpa": 3.2}, "thermal_conductivity": {"method": "Calculated by the harmonic theory of Allen and Feldman, in r²SCAN+rVV10 without spin, by our plane-wave PAW DFT code. That relaxed each cell's atoms again at its volume, to 0.003 eV/Å, and found its force constants by perturbation theory, at 500 eV and the k-point (¼, ¼, ¼). They were interpolated to 4×4×4 wavevectors, with the long-ranged forces of the Born charges. Those forces are left out in cells 3 and 6, where the filled and empty levels at that k-point, which may be a defect's, lie within 0.5 eV, and the levels there are smeared by 0.05 eV. A mode's diffusivity sums its couplings to the others by the heat flux, and we gave that sum's delta function a Gaussian's standard deviation of 1.4 to 1.5 meV, which is four spacings of the lower half of the modes. The modes have Bose–Einstein statistics, and the structure is frozen at every temperature. Anharmonicity, the long free paths of sound waves, any electrons' heat and a film's interfaces are left out.", "known_error": "It failed its check, and can read far too low. For 17 films of silicon nitride, silicon and carbon at room temperature, it gave a median 0.7 of the measured value, and 0.4 to 1.0 for eight in ten. It told them apart no better than one constant does. Hydrogenated silicon came out at a third of the measured value, and a bulk diamond-like carbon at under a tenth. Three carbon films read 0.8 to 1.5 at room temperature, and 0.4 to 0.9 at 100 K.", "numerical_tests": "In tests on ten networks' cells, more k-points moved the value at 300 K by 1% or less, and the Born charges' forces by up to 3%. Twice the atoms raised silicon's by 11%. VASP's force constants, with our own sum, agreed within about 1% in one cell.", "at_300_k_w_per_m_k": 0.639, "its_standard_error_over_the_cells": 0.01, "by_cell_at_300_k_w_per_m_k": {"1": 0.62, "2": 0.691, "3": 0.659, "4": 0.611, "5": 0.614, "6": 0.637}, "thermal_diffusivity_at_300_k_mm2_per_s": 0.339, "by_temperature_w_per_m_k": {"100 K": 0.325, "150 K": 0.447, "200 K": 0.531, "250 K": 0.593, "300 K": 0.639, "400 K": 0.701, "500 K": 0.738, "600 K": 0.762}}, "minimum_thermal_conductivity": {"method": "Cahill and Pohl's formula, for comparison, with the speeds of sound from Voigt's averages of VASP's r²SCAN+rVV10 elastic constants. For those a learned potential proposed how the ions follow a strain.", "known_error": "For 17 films, the value at 300 K was a median 0.75 of the measured one, and 0.55 to 1.5 for eight in ten. It told them apart no better than one constant does.", "longitudinal_and_transverse_speeds_km_per_s": [7.13, 4.04], "at_300_k_w_per_m_k": 1.3, "at_high_temperature_w_per_m_k": 1.7}, "thermodynamics": {"method": "Our harmonic sums over the same r²SCAN+rVV10 modes of our DFT code, at constant volume.", "known_error": "They weren't checked against measurements. They leave out anharmonicity, expansion, the glass transition and the configurational entropy.", "heat_capacity_j_per_g_k": {"100 K": 0.27, "150 K": 0.445, "200 K": 0.605, "250 K": 0.746, "300 K": 0.867, "400 K": 1.05, "500 K": 1.18, "600 K": 1.27}, "vibrational_entropy_at_300_k_j_per_k_and_mole_of_atoms": 11.1, "zero_point_energy_mev_per_atom": 143.0}, "vibrations": {"method": "Our sums over the same harmonic r²SCAN+rVV10 modes and Allen–Feldman diffusivities of our DFT code, with the cells pooled. A participation ratio is 1 where all atoms share a mode's energy equally.", "known_error": "They weren't checked against measurements. In four cells of various glasses, VASP's wavenumbers agreed within about 5 cm⁻¹ (root mean square). So small a cell describes the lowest band poorly, and overstates a localised mode's participation ratio.", "columns": ["per cent of the modes", "their mean diffusivity in mm²/s", "per cent of the conductivity at 300 K", "their mean participation ratio at Γ", "per cent of the infrared intensity at Γ, by the Born charges of cells 1, 2, 4 and 5"], "by_wavenumber_per_cm": {"0 to 200": [13.5, 0.643, 48.2, 0.27, 0.5], "200 to 400": [18.8, 0.364, 33.2, 0.32, 2.2], "400 to 600": [17.6, 0.172, 11.2, 0.23, 7.1], "600 to 800": [14.3, 0.106, 3.7, 0.14, 22.0], "800 to 1000": [18.2, 0.126, 3.4, 0.18, 44.5], "1000 to 1200": [4.6, 0.072, 0.3, 0.08, 7.6], "1200 to 1400": [0.1, 0.003, 0.0, 0.01, 0.4], "1400 to 1600": [0.3, 0.0, 0.0, 0.02, 0.3], "1600 to 1800": [0.2, 0.024, 0.0, 0.01, 1.9], "1800 to 2000": [0.2, 0.002, 0.0, 0.01, 1.2], "2000 to 2200": [3.7, 0.005, 0.0, 0.01, 5.2], "2200 to 2400": [7.6, 0.005, 0.0, 0.01, 6.2], "2400 to 2600": [0.1, 0.0, 0.0, 0.01, 0.0], "3200 to 3400": [0.2, 0.0, 0.0, 0.01, 0.3], "3400 to 3600": [0.4, 0.0, 0.0, 0.01, 0.3], "3600 to 3800": [0.2, 0.0, 0.0, 0.02, 0.1]}}, "dielectric_response": {"method": "Perturbation theory in r²SCAN+rVV10 by our DFT code, on a shifted 2×2×2 mesh, with the ions' part from the harmonic modes at Γ. One soft mode can dominate that part in a cell, so these are medians over cells 1, 2, 4 and 5.", "known_error": "These weren't checked against measurements, and defect levels in a quenched cell's gap can inflate them. In 16 cells the electronic constant was a median 7% above that of a method in VASP, and the static one 11%.", "electronic_dielectric_constant": 6.13, "static_dielectric_constant": 9.09, "mean_born_charges_e": {"H": -0.48, "N": -2.68, "Si": 1.83}}, "run_times": ["r²SCAN+rVV10 relaxation, perturbation theory with a field and Allen–Feldman sums in our DFT code, 4 runs (135 to 139 atoms): 1,632 to 2,162 s each on 16 vCPUs (AMD EPYC).", "r²SCAN+rVV10 relaxation, perturbation theory and Allen–Feldman sums in our DFT code, 2 runs (136 to 139 atoms): 1,748 to 2,012 s each on 16 vCPUs (AMD EPYC)."]}